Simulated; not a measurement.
{"title": "A matched pair for the selective deposition of Mo: MoO₂Cl₂, with aniline as the inhibitor, on W(110) and on HfO₂", "precursor": "MoO₂Cl₂ [dichlorodioxomolybdenum]", "inhibitor": "aniline", "co-reactant": "H₂ [hydrogen]", "series": ["Selective deposition: MoO₂Cl₂ [dichlorodioxomolybdenum], after aniline, on two surfaces. The first is each member in turn, and the second is amorphous HfO₂ with 6.7 OH per nm²", "Selective deposition: each precursor, after aniline, on two surfaces. The first is bare W(110), and the second is amorphous HfO₂ with 6.7 OH per nm²", "Selective deposition: MoO₂Cl₂ [dichlorodioxomolybdenum], after each inhibitor, on two surfaces. The first is bare W(110), and the second is amorphous HfO₂ with 6.7 OH per nm²"], "method": "Plane-wave PAW DFT, on periodic slabs. Learned potentials quenched any glass and proposed the poses and paths, and r²SCAN+rVV10 refined the lowest, so it gives the structures, bond lengths and charges. The other functionals' energies are single points on those structures, with hybrids only where the slab has a gap. A lower pose or path may exist, and only a few sorts of first reaction were searched. On a layer those were up to three sorts at what is left of the surface, and one attack on the inhibitor.", "known_errors": "Such calculations failed our test of whether they predict a measured selectivity. A kinetic rule, which we fixed beforehand, turned their energies into a call of growth on one surface, on the other, or with no selectivity. It was right for 22 of 50 published cases (44%), where always saying “no selectivity” is right for 25. Of the 25 selective cases it got 6 and had 3 backwards, and it called 9 of the other 25 selective. Where all the functionals agreed it was right for 19 of 38. On 24 further cases it got 11, as does that same guess. This tests the slabs, the energies and that rule together, and says nothing of any one energy's accuracy. The simpler comparisons of rates that are given here weren't tested themselves, and neither they nor the methods' agreement should be read as a forecast of whether or where a film grows. Each surface is one small, ideal patch, which is taken to stay as it is. A rate is that of the most reactive site that was found, however scarce, so a face with few such sites can seem as reactive as one with many. Steps, grain boundaries, dirt, later reactions, the precursor's decomposition in the gas and the growth of nuclei are left out, so a ratio of first steps' rates isn't a film's selectivity. This method's transition states missed our check against measurements: r²SCAN+rVV10 put 18 of 19, mostly of small molecules on silicon and metals, lower against the gas than experiments do, and was off by 0.38 eV on average (76% of their mean size, or 3.7 decades in a rate at 250 °C), and rev-vdW-DF2 by 0.30 eV (59%). A second check judged r²SCAN+rVV10's mean errors by pass marks that we fixed beforehand. Its measurements are mostly of small molecules, and its desorptions mostly of weakly bound ones, near 200 K. The 55 free-energy barriers to desorption from metals were 22% off, mostly too high, which passes, but is no better than guessing one value for all (rev-vdW-DF2 was 30% off, mostly too low, and misses). Without Au and Ag r²SCAN+rVV10's error is 32%, which would miss. The 31 on bare oxides and graphite were 18% off, which passes (rev-vdW-DF2 was 29% off, and misses). The 20 prefactors of desorption were 1.5 decades off, mostly too high, which only just passes, but is no better than guessing one value for all. The 16 free-energy barriers to a first reaction on metals were 26% off, mostly too low, which misses (rev-vdW-DF2 was 26% off, mostly too low, and misses). The 14 free-energy barriers to a layer's decomposition on metals were 51% off, mostly too high, which misses, and is no better than guessing one value for all (rev-vdW-DF2 was 50% off, and misses). The worst was four times too high, in a perfect layer that left its fragments no free site, and 3 more layers gave no value. The 10 chances that a precursor reacts at a collision were 4.2 decades off, too high in 8, which misses, and is no better than guessing one value for all (rev-vdW-DF2 was 4.0 decades off, too high in 8, and misses). About half of those references are our estimates from the dose that saturates a face, whereas the calculation is for its best site. The 12 chances that H₂ or CH₄ reacts at a collision with a metal were 1.6 decades off, too high in 12, which passes (rev-vdW-DF2 was 1.0 decades off, too high in 10, and passes). The 43 full layers' densities were 27% off, which misses. On metals the outcome was right for 42 of 43 molecules that react on heating, and 18 of 27 that leave whole, which misses. Another 5 of its slowest cases hadn't ended. No rate was checked for a precursor of Mo, Ru or Hf, on a native oxide, or for any precursor on a layer.", "definitions": "Energies are electronic ones, in eV, with no zero-point term. A binding energy, a top and a reaction energy count from the surface and the molecule apart, and are negative where they lie lower. A reaction's top is its highest saddle, or what stands in for one, and its products may lie higher still. Its barrier is that top above the whole molecule's bound state, as it's given. No barrier was searched between that state and the gas or a path's start, so the desorption barrier is taken as the binding's size. A reaction's values are those of the site where its path was followed, and its product may lie lower at another. A table of the fastest reaction's rates takes each method's own fastest at each temperature. But on a layer each reaction's way in from the gas was followed too, and gives the top where it's the harder step. A layer's loss counts from the intact layer, with any co-reactant apart. It's that of one of the better-held molecules, so a weaker one may go sooner, and the last ones later. A method that has no value for it is given r²SCAN+rVV10's in the fates. Those and the uptakes are a freshly dosed layer's, before any co-reactant. A star marks what is bound to the surface, and ·H a molecule or ligand that has taken up a hydrogen.", "rates": {"about": "Rates are by transition-state theory, from each named method's energies on r²SCAN+rVV10's structures, with a value for each temperature. The spread is the range of the methods' logarithms. rev-vdW-DF2 and optB88-vdW are close kin, so their agreement shows little. Gases are ideal, with their translation, rigid rotation, symmetry number and spin. Calculated vibrations are r²SCAN+rVV10's harmonic ones, of the whole molecule and of the surface's light atoms that it engages. A small imaginary one counts as real, and any under 50 cm⁻¹ is raised to that. Vibrations from the clean face are r²SCAN+rVV10's harmonic ones for the same sort of state without the inhibitor, so they leave out any entropy that crowding takes. Estimated vibrations come from a rule of ours, which turns a gas's rigid motions into soft vibrations and is fitted to calculated ones, so their prefactors are only typical ones. On 919 calculated states, most of them outside that fit, it misses the free energy's thermal part by 12% on average (about 13-fold in a rate at 280 °C), and by far more with bulky ligands, so it's shifted to match a like calculated state where there is one. Every site is taken to cover 0.2 nm², to match the calculated one, to ignore its neighbours and to trap each molecule that strikes it while it's empty. Desorption follows from that by detailed balance. “At once” marks a constant over kT/h, about 10¹³ s⁻¹, where this theory fails and no spread is given. A reaction's rate is how fast an unreacted site is converted for good, if that were its only reaction. A product can fall back until its by-product leaves, or until a further step uses it up, which is assumed to take a second. Only the time that a site spends unreacted is counted, so a rate can exceed that step's. A reaction with no barrier, whose product lies below the bound molecule, is taken straight from the gas, with no wait as that molecule, so its rate is an upper limit. A layer's group that leaves as a molecule counts as lost only once it's in the gas. An H atom that splits off an arriving molecule on a metal is assumed not to return. The rate includes the wait for a molecule, so it can't exceed the collisions, and methods that all reach that limit may still differ on the barrier. Tunnelling, other conformers and a weakly bound molecule's free gliding are left out, so the spread isn't the whole error. These are single steps on an ideal face, and not rates of growth.", "celsius": [250, 400, 550], "pressures_Pa": {"precursor": 10, "inhibitor": 100, "co-reactant": 100}}, "surfaces": {"W(110)": {"is": "bare W(110)", "work_function_eV": {"r²SCAN+rVV10": 4.99}}, "HfO₂": {"is": "amorphous HfO₂ with 6.7 OH per nm²", "note": "This is one patch of 1.2 nm² of one glass, whose sites differ from each other and from other patches'.", "slab's_band_edges_from_the_vacuum_eV": {"r²SCAN+rVV10": {"highest_filled": -5.69, "lowest_empty": -1.4}, "HSE06-D3(BJ)": {"highest_filled": -6.39, "lowest_empty": -1.07}}}}, "precursor_on_the_clean_surfaces": {"W(110)": {"cell": "1.13 nm², 64 atoms before the gas, 3×3 k-points and 540 eV", "doubts": ["Some of these results are doubtful; see the notes after them."], "whole_molecule": {"held_by": "3 bonds between its Mo and the face's W, 2 bonds between its O and the face's W and 4 bonds between its Cl and the face's W", "shortest_distances_Å": {"its Mo to the face's W": 2.45, "its O to the face's W": 1.96, "its Cl to the face's W": 2.56}, "its_most_stretched_bond": "Mo–Cl, by 20%", "bader_charge_of_the_bound_molecule_e": -2.01, "binding_energy_eV": {"r²SCAN+rVV10": -5.16, "rev-vdW-DF2": -4.6, "optB88-vdW": -4.55, "spread": "0.61 eV (12%)"}, "vibrations": "calculated", "desorption": {"log10_prefactor_per_second_at_400_C": 17.7, "log10_rate_constant_per_second": {"r²SCAN+rVV10": [-30.8, -20.0, -13.1], "rev-vdW-DF2": [-25.4, -15.7, -9.7], "optB88-vdW": [-24.9, -15.4, -9.3], "spread": [5.9, 4.6, 3.8]}}}, "fastest_reaction_by_r²SCAN+rVV10_at_400_C": {"equation": "MoO₂Cl₂ → MoO₂Cl* + Cl*", "doubts": ["Some of these results are doubtful; see the notes after them."], "sort": "scission of its Mo–Cl bond", "bader_charge_of_the_gas's_atoms_at_its_end_e": -1.77, "reaction_energy_eV": {"r²SCAN+rVV10": -5.53, "rev-vdW-DF2": -4.95, "optB88-vdW": -4.9, "spread": "0.63 eV (11%)"}, "vibrations": "calculated", "notes_on_the_results": {"doubts": ["No barrier was found on the path to its product, so its rate is an upper limit.", "Its reaction energy is that of a lower form of the product, to which no way was calculated."]}}, "other_reactions": [{"doubts": ["Some of these results are doubtful; see the notes after them."], "r²SCAN+rVV10": {"reaction_energy_eV": -6.31}, "notes_on_the_results": {"doubts": ["Another proposed path, which might be lower, came to nothing in DFT.", "One of its bonds parts where no saddle was located, so its saddle is that of another stage.", "Bonds other than its own changed too, and the energies include that.", "Its reaction energy is that of a lower form of the product, to which no way was calculated."]}}], "notes_on_the_results": {"doubts": ["The bound molecule has a bond far longer than in the gas (Mo–Cl, by 20%), so it's only loosely called whole."]}}, "HfO₂": {"cell": "1.19 nm², 105 atoms before the gas, 1×1 k-points and 540 eV", "doubts": ["Some of these results are doubtful; see the notes after them."], "whole_molecule": {"held_by": "2 bonds between its Mo and the face's O, 1 bond between its O and the face's Hf, 1 hydrogen bond between its Cl and the face's H and 1 hydrogen bond between its O and the face's H", "shortest_distances_Å": {"its Mo to the face's O": 2.07, "its O to the face's Hf": 2.21, "its Cl to the face's H": 2.14}, "its_most_stretched_bond": "Mo–Cl, by 9%", "bader_charge_of_the_bound_molecule_e": -0.22, "binding_energy_eV": {"r²SCAN+rVV10": -1.92, "rev-vdW-DF2": -1.5, "optB88-vdW": -1.7, "HSE06-D3(BJ)": -1.88, "ωB97M-V": -1.86, "spread": "0.42 eV (22%)"}, "vibrations": "calculated", "desorption": {"log10_prefactor_per_second_at_400_C": 18.1, "log10_rate_constant_per_second": {"r²SCAN+rVV10": [0.8, 4.7, 7.1], "rev-vdW-DF2": [4.8, 7.8, 9.7], "optB88-vdW": [3.0, 6.4, 8.5], "HSE06-D3(BJ)": [5.0, 7.4], "ωB97M-V": [1.4, 5.1, 7.5]}}}, "fastest_reaction_by_r²SCAN+rVV10_at_400_C": {"equation": "O–H* + MoO₂Cl₂ → O–MoO₂Cl* + HCl", "doubts": ["Some of these results are doubtful; see the notes after them."], "sort": "exchange of its Cl with the face's O–H", "lengths_at_its_top_Å": {"O–H, parting": 1.37, "H–Cl, forming": 1.44, "Mo–O, forming": 1.89}, "reaction_energy_with_the_by_product_in_the_gas_eV": {"r²SCAN+rVV10": -1.02, "rev-vdW-DF2": -0.77, "optB88-vdW": -0.89, "HSE06-D3(BJ)": -1.1, "ωB97M-V": -1.01, "spread": "0.33 eV (32%)"}, "the_same_with_the_product_settled_to_a_lower_form_which_the_rates_do_not_use_eV": {"r²SCAN+rVV10": -1.22, "rev-vdW-DF2": -0.93, "optB88-vdW": -1.05, "HSE06-D3(BJ)": -1.31, "ωB97M-V": -1.21, "spread": "0.38 eV (31%)"}, "desorption_barrier_of_the_by_product_eV": {"r²SCAN+rVV10": 0.36, "rev-vdW-DF2": 0.33, "optB88-vdW": 0.36, "HSE06-D3(BJ)": 0.38, "ωB97M-V": 0.28, "spread": "0.10 eV (28%)"}, "vibrations": "calculated", "log10_prefactor_per_second_at_400_C": 12.4, "notes_on_the_results": {"doubts": ["An approximate top stands in for its transition state, so its rate is rough.", "Its top is a saddle that a separate search of ours found, and wasn't converged again here."]}}, "other_reactions": [{"equation": "MoO₂Cl₂ → MoO₂Cl* + Cl*", "doubts": ["Some of these results are doubtful; see the notes after them."], "r²SCAN+rVV10": {"reaction_energy_eV": -1.87}, "notes_on_the_results": {"doubts": ["At 400 °C its product mostly falls back.", "One of its bonds parts where no saddle was located, so its saddle is that of another stage.", "Its saddle is very loose, or another motion's."]}}, {"equation": "O–H* + MoO₂Cl₂ → O–MoOCl₂(OH)*", "doubts": ["Some of these results are doubtful; see the notes after them."], "r²SCAN+rVV10": {"reaction_energy_eV": -1.96}, "notes_on_the_results": {"doubts": ["At 400 °C its product mostly falls back.", "Its reaction energy is that of a lower form of the product, to which no way was calculated."]}}], "notes_on_the_results": {"doubts": ["D3's coefficients for Mo switch near these structures, by a step of about 0.09 eV for each such atom, so HSE06-D3(BJ)'s values are less sure."]}}}, "inhibitor_on_the_clean_surfaces": {"W(110)": {"cell": "1.13 nm², 64 atoms before the gas, 3×3 k-points and 510 eV", "whole_molecule": {"held_by": "10 bonds between its C and the face's W and 1 bond between its N and the face's W", "shortest_distances_Å": {"its C to the face's W": 2.19, "its N to the face's W": 2.28}, "its_most_stretched_bond": "C–C, by 6%", "bader_charge_of_the_bound_molecule_e": -1.12, "binding_energy_eV": {"r²SCAN+rVV10": -3.68, "rev-vdW-DF2": -3.2, "optB88-vdW": -2.91, "spread": "0.77 eV (21%)"}, "vibrations": "calculated", "desorption": {"log10_prefactor_per_second_at_400_C": 19.1, "log10_rate_constant_per_second": {"r²SCAN+rVV10": [-16.1, -8.2, -3.3], "rev-vdW-DF2": [-11.5, -4.6, -0.3], "optB88-vdW": [-8.7, -2.4, 1.5], "spread": [7.4, 5.8, 4.8]}}}, "fastest_reaction_by_r²SCAN+rVV10_at_400_C": {"equation": "aniline → NHPh* + H*, by N–H scission", "doubts": ["Some of these results are doubtful; see the notes after them."], "sort": "scission of its N–H bond", "lengths_at_its_top_Å": {"N–H, parting": 1.38}, "bader_charge_of_the_gas's_atoms_at_its_end_e": -1.82, "reaction_energy_eV": {"r²SCAN+rVV10": -3.94, "rev-vdW-DF2": -3.4, "optB88-vdW": -3.14, "spread": "0.80 eV (20%)"}, "vibrations": "calculated", "log10_prefactor_per_second_at_400_C": 13.6, "notes_on_the_results": {"doubts": ["By r²SCAN+rVV10 at 400 °C its H could return within a second, so its rate holds only if that H is carried off.", "Its reaction energy is that of a lower form of the product, to which no way was calculated."]}}, "other_reactions": [{"equation": "aniline → C₆H₆N* + H*, by C–H scission", "r²SCAN+rVV10": {"reaction_energy_eV": -3.82}}]}, "HfO₂": {"cell": "1.19 nm², 105 atoms before the gas, 1×1 k-points and 540 eV", "whole_molecule": {"held_by": "1 bond between its N and the face's Hf and 1 hydrogen bond between its H and the face's O", "shortest_distances_Å": {"its N to the face's Hf": 2.45, "its H to the face's O": 1.93}, "bader_charge_of_the_bound_molecule_e": 0.05, "binding_energy_eV": {"r²SCAN+rVV10": -1.4, "rev-vdW-DF2": -1.18, "optB88-vdW": -1.42, "HSE06-D3(BJ)": -1.54, "ωB97M-V": -1.5, "spread": "0.36 eV (26%)"}, "vibrations": "calculated", "desorption": {"log10_prefactor_per_second_at_400_C": 18.1, "log10_rate_constant_per_second": {"r²SCAN+rVV10": [6.0, 8.7, 10.4], "rev-vdW-DF2": [8.1, 10.3, 11.7], "optB88-vdW": [5.8, 8.6, 10.3], "HSE06-D3(BJ)": [4.7, 7.7, 9.6], "ωB97M-V": [5.1, 8.0, 9.8], "spread": [3.4, 2.6, 2.1]}}}, "fastest_reaction_by_r²SCAN+rVV10_at_400_C": {"equation": "OH* + aniline → NHPh* + H₂O", "sort": "condensation of its N–H with the face's O–H group", "lengths_at_its_top_Å": {"N–H, parting": 1.44, "H–O, forming": 1.11, "Hf–N, forming": 2.28}, "reaction_energy_with_the_by_product_in_the_gas_eV": {"r²SCAN+rVV10": 0.28, "rev-vdW-DF2": 0.39, "optB88-vdW": 0.29, "HSE06-D3(BJ)": 0.1, "ωB97M-V": 0.25, "spread": "0.29 eV (104%)"}, "desorption_barrier_of_the_by_product_eV": {"r²SCAN+rVV10": 0.63, "rev-vdW-DF2": 0.58, "optB88-vdW": 0.65, "HSE06-D3(BJ)": 0.58, "ωB97M-V": 0.6, "spread": "0.07 eV (11%)"}, "vibrations": "calculated", "log10_prefactor_per_second_at_400_C": 13.3}, "other_reactions": [{"equation": "aniline → aniline*, which only swaps a proton with the face", "doubts": ["Some of these results are doubtful; see the notes after them."], "r²SCAN+rVV10": {"reaction_energy_eV": -1.37}, "notes_on_the_results": {"doubts": ["At 400 °C its product mostly falls back.", "Its saddle is very loose, or another motion's.", "Bonds other than its own changed too, and the energies include that.", "Its product is the whole molecule again, so its energy is no scission's, and its rate is only that of the swap."]}}]}}, "inhibitor_layers": {"W(110)": {"form": "a layer of C₆H₆N from aniline, held by N–W and C–W bonds (aniline → C₆H₆N* + ½ H₂)", "molecules_in_the_cell": 4, "molecules_per_nm2": 2.7, "height_Å": 3.5, "bonds_to_the_face": {"N–W": {"for_each_molecule": 2.0, "mean_Å": 2.21}, "C–W": {"for_each_molecule": 6.0, "mean_Å": 2.4}}, "share_of_the_face_hidden_from_above": 0.9, "widest_opening_with_one_missing_Å": 4.2, "energy_of_adding_the_first_eV": {"r²SCAN+rVV10": -3.16, "rev-vdW-DF2": -2.84, "optB88-vdW": -2.62, "spread": "0.54 eV (17%)"}, "loss_by_H₂": {"equation": "C₆H₆N* + H₂ → aniline + H*", "doubts": ["Some of these results are doubtful; see the notes after them."], "note": "In r²SCAN+rVV10 its top is crossed far faster than this, and the rate is set by the escape of what leaves.", "reaction_energy_with_the_by_product_in_the_gas_eV": {"optB88-vdW": 1.74}, "vibrations": "calculated", "notes_on_the_results": {"doubts": ["The layer is crowded, in that its weakest molecule gains 1.6 eV less than a lone one in r²SCAN+rVV10. Any one molecule's loss can relieve that, so a fast loss may only thin the layer."]}}}, "HfO₂": {"form": "a layer of C₆H₆N from aniline, held by N–Hf bonds, in place of some of the face's OH (aniline + OH* → C₆H₆N* + H₂O)", "molecules_in_the_cell": 5, "molecules_per_nm2": 4.2, "height_Å": 4.2, "bonds_to_the_face": {"N–Hf": {"for_each_molecule": 1.6, "mean_Å": 2.26}}, "share_of_the_face_hidden_from_above": 0.95, "widest_opening_from_above_Å": 1.2, "widest_opening_with_one_missing_Å": 2.3, "face's_protons_left_in_the_cell": {"O–H": 3}, "energy_of_adding_the_first_eV": {"r²SCAN+rVV10": 0.23, "rev-vdW-DF2": 0.34, "optB88-vdW": 0.24, "HSE06-D3(BJ)": 0.04, "ωB97M-V": 0.19, "spread": "0.30 eV (130%)"}, "loss_by_heat": {"equation": "C₆H₆N* + H* → aniline", "doubts": ["Some of these results are doubtful; see the notes after them."], "reaction_energy_with_the_by_product_in_the_gas_eV": {"r²SCAN+rVV10": 1.11, "rev-vdW-DF2": 0.84, "optB88-vdW": 1.06, "HSE06-D3(BJ)": 1.26, "ωB97M-V": 1.13, "spread": "0.42 eV (38%)"}, "vibrations": "calculated and estimated", "log10_rate_per_molecule_per_second": {"r²SCAN+rVV10": [4.8, 7.6, 9.0], "rev-vdW-DF2": [6.7, 8.4, 9.4], "optB88-vdW": [4.2, 7.2, 9.0], "HSE06-D3(BJ)": [3.6, 6.8, 8.6], "ωB97M-V": [3.7, 6.9, 8.7], "spread": [3.1, 1.6, 0.8]}, "notes_on_the_results": {"doubts": ["A stretch of its way has no located saddle, and a higher one may lie there.", "Its top has no imaginary vibration among the atoms that were moved, so it's very flat, or needs more of the face to move.", "The layer is crowded, in that its weakest molecule gains 0.5 eV less than a lone one in r²SCAN+rVV10. Any one molecule's loss can relieve that, so a fast loss may only thin the layer."]}}, "loss_by_H₂": {"equation": "C₆H₆N* + H₂ → aniline + H*", "doubts": ["Some of these results are doubtful; see the notes after them."], "reaction_energy_with_the_by_product_in_the_gas_eV": {"r²SCAN+rVV10": 1.56, "rev-vdW-DF2": 1.39, "optB88-vdW": 1.67, "HSE06-D3(BJ)": 1.59, "ωB97M-V": 1.56, "spread": "0.28 eV (18%)"}, "vibrations": "calculated", "notes_on_the_results": {"doubts": ["A path with a saddle 0.15 eV lower was passed over, for its poorer product or its other stages.", "The layer is crowded, in that its weakest molecule gains 0.5 eV less than a lone one in r²SCAN+rVV10. Any one molecule's loss can relieve that, so a fast loss may only thin the layer."]}}, "notes_on_the_results": {"doubts": ["At 200 °C, with the inhibitor at 100 Pa and what it gives off at 0.1 Pa, this layer's free energy is about 1.2 eV a cell above that of the clean face, by r²SCAN+rVV10 and a lone molecule's thermal terms. So it would fill only with more of the inhibitor, or less of that gas."]}}}, "precursor_on_a_full_layer": {"W(110)": {"cell": "1.48 nm², with 136 atoms in the slab and its layer, 2×2 k-points and a cutoff of 540 eV", "not_searched": ["The products of scission of its Mo–Cl bond didn't keep their bonds as DFT relaxed them."], "whole_molecule": {"held_by": "bonding of its Mo to the face's W, bonding of its O to the face's W and hydrogen bonding of its Cl to an inhibitor's H", "shortest_distances_Å": {"its O to the face's W": 2.04, "its Mo to the face's W": 2.75}, "height_of_its_Mo_above_the_undisturbed_layer's_highest_heavy_atom_Å": -2.6, "bader_charge_of_the_bound_molecule_e": -2.03, "binding_energy_eV": {"r²SCAN+rVV10": -2.98, "rev-vdW-DF2": -2.43, "optB88-vdW": -2.46, "spread": "0.55 eV (18%)"}, "vibrations": "estimated", "desorption": {"log10_prefactor_per_second_at_400_C": 18.0, "log10_rate_constant_per_second": {"r²SCAN+rVV10": [-9.5, -3.3, 0.5], "rev-vdW-DF2": [-4.2, 0.7, 3.9], "optB88-vdW": [-4.5, 0.5, 3.7], "spread": [5.3, 4.0, 3.4]}}}, "other_reactions": [{"equation": "[C₆H₆N]* + MoO₂Cl₂ → Cl* + [C₆H₆N]MoO₂Cl*, where the inhibitor's group is in square brackets", "notes_on_the_results": {"doubts": ["It rises to its products, with no saddle.", "At 400 °C its product mostly falls back."]}}]}, "HfO₂": {"note": "These take the layer as given, though r²SCAN+rVV10 doesn't show it to stay at 250 or 400 or 550 °C.", "cell": "1.19 nm², with 160 atoms in the slab and its layer, 1×1 k-points and a cutoff of 540 eV", "doubts": ["Some of these results are doubtful; see the notes after them."], "not_searched": ["The clean face's reaction O–H* + MoO₂Cl₂ → O–MoOCl₂(OH)* wasn't searched here."], "whole_molecule": {"held_by": "hydrogen bonding of its O to an inhibitor's H", "shortest_distances_Å": {"its O to an inhibitor's H": 2.2}, "height_of_its_Mo_above_the_undisturbed_layer's_highest_heavy_atom_Å": -0.7, "bader_charge_of_the_bound_molecule_e": -0.09, "binding_energy_eV": {"r²SCAN+rVV10": -0.51, "rev-vdW-DF2": -0.35, "optB88-vdW": -0.58, "HSE06-D3(BJ)": -0.58, "spread": "0.23 eV (45%)"}, "vibrations": "estimated", "desorption": {"log10_rate_constant_per_second": {"r²SCAN+rVV10": [12.8, "at once", "at once"], "rev-vdW-DF2": ["at once", "at once", "at once"], "optB88-vdW": [12.2, "at once", "at once"], "HSE06-D3(BJ)": [12.2, "at once", "at once"]}}}, "fastest_reaction_by_r²SCAN+rVV10_at_400_C": {"doubts": ["Some of these results are doubtful; see the notes after them."], "sort": "exchange of its Cl with the face's O–H", "lengths_at_its_top_Å": {"O–H, parting": 1.41, "H–Cl, forming": 1.42, "Mo–O, forming": 1.82}, "reaction_energy_with_the_by_product_in_the_gas_eV": {"r²SCAN+rVV10": 0.06, "rev-vdW-DF2": 0.25, "optB88-vdW": 0.05, "HSE06-D3(BJ)": 0.14, "spread": "0.20 eV"}, "vibrations": "calculated and from the clean face and estimated", "log10_prefactor_per_second_at_400_C": 10.7, "notes_on_the_results": {"doubts": ["Its saddle wasn't followed down to the reactants and the products.", "In the learned potential its products didn't keep the equation's bonds while they lay together on the surface, so only their energy apart is given.", "Other bonds changed too, or an inhibitor was pushed up, and the energies include that."]}}, "other_reactions": [{"doubts": ["Some of these results are doubtful; see the notes after them."], "notes_on_the_results": {"doubts": ["At 400 °C its product mostly falls back.", "Its saddle wasn't followed down to the reactants and the products."]}}, {"doubts": ["Some of these results are doubtful; see the notes after them."], "r²SCAN+rVV10": {"reaction_energy_with_the_by_product_in_the_gas_eV": -0.16}, "notes_on_the_results": {"doubts": ["Its saddle wasn't followed down to the reactants and the products.", "Its saddle is so flat that the precursor's and the reacting atoms' vibrations show no unstable mode, so it may be only a shoulder.", "Other bonds changed too, or an inhibitor was pushed up, and the energies include that."]}}], "notes_on_the_results": {"doubts": ["D3's coefficients for Mo switch near these structures, by a step of about 0.15 eV for each such atom, so HSE06-D3(BJ)'s values are less sure."]}}}, "precursor_on_a_layer_with_one_molecule_missing": {"W(110)": {"cell": "1.48 nm², with 123 atoms in the slab and its layer, 2×2 k-points and a cutoff of 540 eV", "not_searched": ["No further reaction was searched, since in the learned potential the precursor reacts freely with the face itself."], "whole_molecule": {"held_by": "bonding of its Mo to the face's W, bonding of its O to the face's W, bonding of its Cl to the face's W and hydrogen bonding of its Cl to an inhibitor's H", "shortest_distances_Å": {"its Mo to the face's W": 2.54, "its O to the face's W": 2.04}, "height_of_its_Mo_above_the_undisturbed_layer's_highest_heavy_atom_Å": -0.3, "bader_charge_of_the_bound_molecule_e": -2.16, "binding_energy_eV": {"r²SCAN+rVV10": -5.73, "rev-vdW-DF2": -5.16, "optB88-vdW": -5.2, "spread": "0.57 eV (10%)"}, "vibrations": "estimated", "desorption": {"log10_prefactor_per_second_at_400_C": 18.0, "log10_rate_constant_per_second": {"r²SCAN+rVV10": [-36.0, -23.9, -16.3], "rev-vdW-DF2": [-30.5, -19.6, -12.8], "optB88-vdW": [-30.9, -20.0, -13.1], "spread": [5.5, 4.3, 3.5]}}}, "fastest_reaction_by_r²SCAN+rVV10_at_400_C": {"equation": "MoO₂Cl₂ → its products* (Mo–O parted)", "doubts": ["Some of these results are doubtful; see the notes after them."], "sort": "the reaction of a pose as DFT relaxed it", "reaction_energy_eV": {"r²SCAN+rVV10": -5.51, "rev-vdW-DF2": -4.92, "optB88-vdW": -4.97, "spread": "0.59 eV (11%)"}, "vibrations": "estimated", "notes_on_the_results": {"doubts": ["No barrier was found on the path to its product. By r²SCAN+rVV10 at 400 °C its product mostly falls back, so its rate rests on the assumed further step, and would be higher if that is quicker.", "That nothing hinders its way from the gas is the learned potential's finding alone."]}}, "other_reactions": [{"equation": "MoO₂Cl₂ → MoO₂Cl* + Cl*", "r²SCAN+rVV10": {"reaction_energy_eV": -5.44}, "notes_on_the_results": {"doubts": ["At 400 °C its product mostly falls back."]}}]}, "HfO₂": {"note": "These take the layer as given, though r²SCAN+rVV10 doesn't show it to stay at 250 or 400 or 550 °C.", "cell": "1.19 nm², with 149 atoms in the slab and its layer, 1×1 k-points and a cutoff of 540 eV", "doubts": ["Some of these results are doubtful; see the notes after them."], "not_searched": ["The clean face's reaction O–H* + MoO₂Cl₂ → O–MoOCl₂(OH)* wasn't searched here.", "The products of scission of its Mo–Cl bond were only the bound precursor, with a bridging ligand."], "whole_molecule": {"held_by": "bonding of its Mo to the face's O, bonding of its O to the face's Hf and bonding of its Cl to the face's Hf", "shortest_distances_Å": {"its Mo to the face's O": 2.04, "its O to the face's Hf": 2.38}, "height_of_its_Mo_above_the_undisturbed_layer's_highest_heavy_atom_Å": -4.0, "bader_charge_of_the_bound_molecule_e": -0.22, "binding_energy_eV": {"r²SCAN+rVV10": -1.29, "rev-vdW-DF2": -0.87, "optB88-vdW": -1.14, "HSE06-D3(BJ)": -1.29, "spread": "0.42 eV (33%)"}, "vibrations": "estimated", "desorption": {"log10_prefactor_per_second_at_400_C": 18.3, "log10_rate_constant_per_second": {"r²SCAN+rVV10": [6.0, 8.7, 10.5], "rev-vdW-DF2": [10.0, 11.9, 13.0], "optB88-vdW": [7.4, 9.8, 11.4], "HSE06-D3(BJ)": [6.0, 8.8, 10.5], "spread": [4.0, 3.2, 2.5]}}}, "fastest_reaction_by_r²SCAN+rVV10_at_400_C": {"doubts": ["Some of these results are doubtful; see the notes after them."], "sort": "exchange of its Cl with the face's O–H", "lengths_at_its_top_Å": {"O–H, parting": 1.4, "H–Cl, forming": 1.44, "Mo–O, forming": 1.89}, "reaction_energy_with_the_by_product_in_the_gas_eV": {"r²SCAN+rVV10": -0.41, "rev-vdW-DF2": -0.22, "optB88-vdW": -0.4, "HSE06-D3(BJ)": -0.64, "spread": "0.42 eV (102%)"}, "vibrations": "calculated and from the clean face and estimated", "log10_prefactor_per_second_at_400_C": 13.2, "notes_on_the_results": {"doubts": ["Its own way in had a hump, which isn't counted, since in the learned potential another pose gets to the face more easily. No path between the two was searched.", "In DFT its products didn't keep the equation's bonds while they lay together on the surface, so only their energy apart is given.", "Other bonds changed too, or an inhibitor was pushed up, and the energies include that."]}}, "notes_on_the_results": {"doubts": ["Other bonds changed too, or an inhibitor was pushed up, and the energies include that.", "D3's coefficients for Mo switch near these structures, by a step of about 0.14 eV for each such atom, so HSE06-D3(BJ)'s values are less sure."]}}}, "comparison": {"about": "These are calculated steps on ideal slabs, and no forecast of whether or where a film grows, even where the methods agree. A rule that we built on such steps called 22 of 50 published cases of selective deposition rightly (44%), where always saying “no selectivity” gets 25. What follows comes from the same states as the rates above. The precursor's uptake is how often an empty site gains it for at least a second. Where the bound molecule stays that long, every collision is assumed to count, less any that a calculated saddle before that state turns back. Otherwise it's the collisions times the chance of its likeliest reaction that leaves its central atom there. It has a range where a product can fall back or carry that atom off, or where the whole molecule, if it ignored its neighbours, would fill most sites but leaves within a second, as the further step that uses that state up takes a second or no time. Where r²SCAN+rVV10 has a by-product leave within that second, its calculated exit is the further step, and gives no range. By our own criterion the inhibitor stays where a lone molecule takes the layer's form within 100 s at 100 Pa, and then can't return to the gas within a second. A form that loses an H to a metal, or an acidic one to a bare metallic nitride's N or a metal's adsorbed O (whose hop to the metal is assumed), stays instead unless it's over 0.2 eV uphill in free energy, with that H adsorbed or gone as H₂ at 0.1 Pa, and always where we lack the H's energy. The layer is then taken to be complete, unless heat removes one of its molecules, or takes one over the top of a scission on a metal (other than a β hydrogen's), within a second, which may only thin it, and the precursor then has no rate. Nor has it where a form that wouldn't last crosses such a top, or loses one of two fragments other than H, sooner than it returns to the gas. Otherwise, where no form stays the surface is taken to be clean, though a few molecules may still break there, and where only another form does, whose layer wasn't calculated, the precursor has no rate. A layer is full by our own cut-off on what a further molecule gains, and a missing molecule's site is as it was before the inhibitor came. Further bonds, cross-links and reactions of a molecule's leftover ligands are left out, and only a few sorts of loss were searched. A form that has given off a by-product is assumed not to return, though on a hydroxylated oxide it might, by taking a neighbouring OH's proton.", "the_inhibitor's_fate": {"W(110)": {"note": "These leave out its decomposition, which has no calculated rate.", "r²SCAN+rVV10": ["stays unless it decomposes", "stays unless it decomposes", "stays unless it decomposes"], "rev-vdW-DF2": ["stays unless it decomposes", "stays unless it decomposes", "stays unless it decomposes"], "optB88-vdW": ["stays unless it decomposes", "stays unless it decomposes", "stays unless it decomposes"]}, "HfO₂": {"r²SCAN+rVV10": ["thins or decomposes", "thins or decomposes", "thins or decomposes"], "rev-vdW-DF2": ["thins or decomposes", "thins or decomposes", "thins or decomposes"], "optB88-vdW": ["thins or decomposes", "thins or decomposes", "thins or decomposes"], "HSE06-D3(BJ)": ["thins or decomposes", "thins or decomposes", "thins or decomposes"], "ωB97M-V": ["thins or decomposes", "thins or decomposes", "thins or decomposes"]}}, "log10_of_the_precursor's_uptake_on_W(110)_over_that_on_HfO₂": {"without the inhibitor": {"r²SCAN+rVV10": [0.0, 0.0, 0.0], "rev-vdW-DF2": [0.0, 0.0, 0.1], "optB88-vdW": [0.0, 0.0, 0.0], "spread": [0.0, 0.0, 0.1]}}, "at_400_C": {"the inhibitor": "By r²SCAN+rVV10, on W(110) the inhibitor stays unless it decomposes, and on HfO₂ it thins or decomposes. On W(110) no rate is given for the layer's loss by heat. On HfO₂ heat removes a better-held molecule of the layer in very roughly 10^-8 s (C₆H₆N* + H* → aniline, +1.1 eV). What that leaves can differ from the calculated gap.", "without the inhibitor": "By r²SCAN+rVV10, on W(110) the precursor binds by 5.2 eV and stays, and is assumed to be taken up at every collision, which is an upper limit, as any barrier on its way in is left out. On W(110) its bound state already has a bond far longer than in the gas, and so is partly reacted. On HfO₂ the precursor is taken up by reacting (O–H* + MoO₂Cl₂ → O–MoO₂Cl* + HCl), at very roughly 10^4 s⁻¹. On HfO₂ the top is approximate, so the rate is rough. Its calculated uptake is within tenfold on the two by all 3 methods. It's over 1 s⁻¹ on both by all 3 methods."}}}